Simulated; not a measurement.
{"material": "amorphous Si₀.₆Ba₀.₄O₁.₆ on Si₃Ge", "family": "amorphous insulators on silicon, germanium and other cubic channels", "design": {"channel": "Si3Ge", "host": "Si", "guest": "Ba", "share": 0.4, "nitrogen": 0}, "what": "one cell of amorphous Si₀.₆Ba₀.₄O₁.₆", "formula": "Ba16O64Si24", "method": "Quenched from the melt with the learned potential PET-MAD, which also gave the vibrations, and relaxed with its cell in r²SCAN (our DFT code). The gap with vibrations is from one snapshot, so its difference from the gap at rest is noisy. A gap is at Γ. It passes over one filled level for every 20 anions, and up to as many empty ones that are spread over fewer than ten atoms. The optical permittivity is from r²SCAN in VASP.", "check_against_measurements": {"summary": "This method failed its check, against internal photoemission from one group on 12 channels and photoemission from seven groups on silicon. Between channels, a change in the insulator's conduction edge over the channel's valence edge was 0.68 eV off (root mean square), where 0.5 was allowed and predicting no change gives 0.70. A change of insulator was 0.69 eV off for electrons, against 0.64, and 0.87 for holes, against 0.92. Without silica, both were about twice as far off as predicting no change. Against internal photoemission, the conduction edges of insulators other than silica lay 0.5 eV too low on silicon, on average, and 0.5 eV too high on germanium. Barriers for holes were 0.7 eV too high on average, and Al₂O₃'s and HfO₂'s on silicon 0.9 to 2.3 eV too high. Nine of the alloy channels weren't compared, SiGe among them. The channel's gap, which the barrier for electrons subtracts, is unchecked, as are the density, the permittivity and the bonds.", "properties": {}}, "caveats": ["By our own rule, a cell is partly crystallised if its cations' strongest Bragg peak is over half a perfect crystal's. Glassy ones have 0.15 to 0.4 of it, and some lie between.", "The hybrid's gaps of these glasses can miss those of real films by about 2 eV either way. Silica's is 9.9 eV against a measured 8.9 (Afanas'ev and Stesmans, 2000)."], "quench_ps": 13.8, "partly_crystallised": false, "density_g_cm3": 3.585, "optical_permittivity_zz": 2.549, "gap_ev": {"r2scan": 4.416, "hse06": 5.417, "dielectric_dependent_pbe0": 7.476, "dielectric_dependent_pbe0_with_vibrations": 7.114}, "cations": {"Ba": {"anions_around": 6.0, "median_bond_angstrom": 2.745}, "Si": {"anions_around": 4.0, "median_bond_angstrom": 1.632}}, "largest_force_left_ev_angstrom": 0.06, "structure_from_learned_potential": {"lattice_angstrom": [[12.166, 0.0, 0.0], [0.0, 12.166, 0.0], [0.0, 0.0, 12.166]], "sites_fractional": [["O", 0.3337, 0.7304, 0.5566], ["Ba", 0.4968, 0.7888, 0.4203], ["Si", 0.6002, 0.8808, 0.7915], ["O", 0.7377, 0.1993, 0.1222], ["Ba", 0.9564, 0.7884, 0.4492], ["O", 0.1387, 0.6316, 0.4884], ["O", 0.8837, 0.32, 0.4341], ["Ba", 0.7692, 0.4833, 0.7886], ["O", 0.7293, 0.6147, 0.955], ["O", 0.5809, 0.45, 0.2111], ["Si", 0.4453, 0.1171, 0.4307], ["O", 0.131, 0.4627, 0.3365], ["O", 0.8133, 0.7909, 0.1947], ["O", 0.7373, 0.8138, 0.4914], ["Si", 0.1288, 0.5009, 0.4603], ["Si", 0.8564, 0.6448, 0.959], ["O", 0.3761, 0.1362, 0.3195], ["O", 0.2861, 0.313, 0.6807], ["Si", 0.0816, 0.1715, 0.1239], ["O", 0.2894, 0.8139, 0.8081], ["O", 0.9337, 0.5661, 0.8846], ["Ba", 0.2846, 0.9442, 0.6269], ["O", 0.1861, 0.5843, 0.0082], ["Si", 0.8932, 0.8994, 0.1855], ["O", 0.5024, 0.2774, 0.6687], ["O", 0.2719, 0.7305, 0.3496], ["O", 0.3616, 0.1766, 0.529], ["O", 0.655, 0.6404, 0.5932], ["O", 0.382, 0.8569, 0.0136], ["O", 0.992, 0.8735, 0.0966], ["Si", 0.9766, 0.0248, 0.6796], ["Si", 0.2872, 0.4446, 0.6399], ["Si", 0.2999, 0.7779, 0.2272], ["O", 0.9527, 0.158, 0.1659], ["O", 0.949, 0.6436, 0.2942], ["O", 0.1962, 0.8546, 0.1836], ["O", 0.6078, 0.8453, 0.6598], ["Si", 0.6316, 0.5575, 0.2688], ["O", 0.8151, 0.996, 0.129], ["Ba", 0.705, 0.0379, 0.4952], ["Si", 0.5275, 0.4074, 0.677], ["O", 0.786, 0.2772, 0.8273], ["O", 0.6564, 0.523, 0.4016], ["O", 0.4105, 0.5817, 0.9784], ["O", 0.8785, 0.7715, 0.905], ["Si", 0.823, 0.1206, 0.1845], ["Ba", 0.506, 0.3985, 0.0149], ["O", 0.7535, 0.5797, 0.2165], ["Si", 0.6914, 0.528, 0.5275], ["Si", 0.2275, 0.7346, 0.4772], ["Ba", 0.1125, 0.6673, 0.8368], ["O", 0.9462, 0.9362, 0.2989], ["Si", 0.9077, 0.3976, 0.5346], ["Si", 0.3063, 0.5698, 0.0626], ["O", 0.1321, 0.0437, 0.1022], ["Ba", 0.7076, 0.1197, 0.9334], ["O", 0.2401, 0.4427, 0.515], ["O", 0.0867, 0.2423, 0.0135], ["Si", 0.1182, 0.91, 0.0903], ["Si", 0.7056, 0.7663, 0.6069], ["O", 0.1063, 0.0469, 0.6905], ["O", 0.2327, 0.5219, 0.7277], ["O", 0.9112, 0.6369, 0.0822], ["O", 0.5278, 0.9941, 0.805], ["Si", 0.4299, 0.0768, 0.8526], ["Ba", 0.0031, 0.1304, 0.3907], ["O", 0.3723, 0.129, 0.7412], ["O", 0.4634, 0.993, 0.4749], ["Ba", 0.307, 0.3439, 0.3077], ["O", 0.4203, 0.4707, 0.624], ["O", 0.5505, 0.451, 0.7976], ["Si", 0.8581, 0.6627, 0.2046], ["Ba", 0.5464, 0.7372, 0.068], ["Si", 0.2943, 0.8812, 0.9212], ["Ba", 0.3641, 0.0376, 0.143], ["Ba", 0.4214, 0.6496, 0.7667], ["Ba", 0.1198, 0.2193, 0.8162], ["O", 0.1557, 0.8428, 0.5003], ["O", 0.6308, 0.4301, 0.5945], ["O", 0.9395, 0.9178, 0.7588], ["O", 0.315, 0.4495, 0.1219], ["Ba", 0.0632, 0.4694, 0.1389], ["O", 0.1481, 0.2226, 0.2256], ["O", 0.9239, 0.1346, 0.7457], ["Si", 0.8399, 0.8411, 0.7997], ["O", 0.027, 0.4567, 0.5354], ["O", 0.5589, 0.1838, 0.4255], ["O", 0.3212, 0.6696, 0.154], ["O", 0.4064, 0.855, 0.2386], ["Ba", 0.6931, 0.3018, 0.3269], ["O", 0.5577, 0.7811, 0.8591], ["O", 0.3178, 0.0151, 0.8951], ["O", 0.5611, 0.6659, 0.2684], ["O", 0.8042, 0.7569, 0.699], ["Si", 0.3834, 0.2242, 0.6496], ["O", 0.8022, 0.1199, 0.3148], ["O", 0.166, 0.8759, 0.9697], ["Si", 0.8287, 0.228, 0.7116], ["O", 0.7384, 0.1743, 0.6372], ["O", 0.8213, 0.5055, 0.5474], ["O", 0.9285, 0.0099, 0.5586], ["O", 0.7292, 0.9168, 0.8243], ["O", 0.8996, 0.3326, 0.6543], ["O", 0.4817, 0.1575, 0.9412]]}, "structure_after_r2scan": {"lattice_angstrom": [[11.983, 0.31, 0.25], [0.31, 12.451, 0.241], [0.25, 0.241, 12.111]], "sites_fractional": [["O", 0.3378, 0.7215, 0.5633], ["Ba", 0.4992, 0.7726, 0.4149], ["Si", 0.5891, 0.8816, 0.7773], ["O", 0.7387, 0.2259, 0.076], ["Ba", 0.962, 0.7955, 0.4492], ["O", 0.1379, 0.6366, 0.5026], ["O", 0.9107, 0.3495, 0.4173], ["Ba", 0.7889, 0.453, 0.7976], ["O", 0.7207, 0.5896, 0.9663], ["O", 0.635, 0.4467, 0.2349], ["Si", 0.4318, 0.1014, 0.4411], ["O", 0.1432, 0.4804, 0.3458], ["O", 0.7955, 0.8126, 0.1845], ["O", 0.73, 0.7948, 0.4768], ["Si", 0.1461, 0.5105, 0.471], ["Si", 0.8402, 0.6423, 0.9532], ["O", 0.3355, 0.1256, 0.3534], ["O", 0.2984, 0.319, 0.6708], ["Si", 0.0769, 0.1744, 0.1131], ["O", 0.2796, 0.7998, 0.8236], ["O", 0.9281, 0.572, 0.8779], ["Ba", 0.2914, 0.9312, 0.6309], ["O", 0.1905, 0.5529, 0.0398], ["Si", 0.8639, 0.9239, 0.1909], ["O", 0.5194, 0.2753, 0.6568], ["O", 0.275, 0.7212, 0.3574], ["O", 0.3765, 0.1442, 0.5672], ["O", 0.6639, 0.6365, 0.6157], ["O", 0.368, 0.8745, 0.0141], ["O", 0.9794, 0.9019, 0.1173], ["Si", 0.9736, 0.0086, 0.6696], ["Si", 0.3055, 0.4502, 0.6426], ["Si", 0.2937, 0.7719, 0.2323], ["O", 0.9447, 0.1611, 0.153], ["O", 0.9676, 0.6851, 0.2696], ["O", 0.1846, 0.8514, 0.1975], ["O", 0.5998, 0.8407, 0.6486], ["Si", 0.6558, 0.5624, 0.2792], ["O", 0.7901, 0.0224, 0.1279], ["Ba", 0.7058, 0.0185, 0.4569], ["Si", 0.546, 0.3982, 0.6852], ["O", 0.7469, 0.2538, 0.7685], ["O", 0.6631, 0.5461, 0.4187], ["O", 0.4126, 0.5876, 0.9817], ["O", 0.8366, 0.7679, 0.8986], ["Si", 0.8074, 0.1513, 0.1624], ["Ba", 0.5636, 0.4299, 0.0412], ["O", 0.7791, 0.5999, 0.2379], ["Si", 0.706, 0.5346, 0.5407], ["Si", 0.2306, 0.7319, 0.4869], ["Ba", 0.1248, 0.6466, 0.864], ["O", 0.8873, 0.9523, 0.3145], ["Si", 0.9287, 0.4043, 0.5298], ["Si", 0.3173, 0.5612, 0.0788], ["O", 0.1347, 0.0462, 0.1236], ["Ba", 0.6968, 0.1132, 0.9175], ["O", 0.2668, 0.4606, 0.5149], ["O", 0.0891, 0.2183, 0.9888], ["Si", 0.1108, 0.9192, 0.1059], ["Si", 0.7042, 0.762, 0.6014], ["O", 0.1036, 0.0292, 0.6785], ["O", 0.2451, 0.523, 0.7321], ["O", 0.9018, 0.656, 0.0704], ["O", 0.5042, 0.9881, 0.7784], ["Si", 0.4167, 0.0594, 0.8605], ["Ba", 0.9761, 0.1416, 0.3836], ["O", 0.3798, 0.1655, 0.7837], ["O", 0.4668, 0.9759, 0.4656], ["Ba", 0.2971, 0.3322, 0.3032], ["O", 0.4408, 0.4711, 0.6339], ["O", 0.5668, 0.4311, 0.8071], ["Si", 0.8621, 0.6934, 0.1958], ["Ba", 0.5314, 0.7452, 0.0655], ["Si", 0.2776, 0.8818, 0.9226], ["Ba", 0.36, 0.033, 0.1632], ["Ba", 0.4328, 0.6439, 0.7726], ["Ba", 0.1296, 0.1931, 0.7954], ["O", 0.1601, 0.8424, 0.505], ["O", 0.6536, 0.4285, 0.6021], ["O", 0.9364, 0.9117, 0.7631], ["O", 0.3643, 0.4529, 0.1446], ["Ba", 0.034, 0.486, 0.1773], ["O", 0.1308, 0.2409, 0.2073], ["O", 0.9119, 0.1207, 0.7216], ["Si", 0.8287, 0.8421, 0.7882], ["O", 0.0495, 0.4524, 0.5478], ["O", 0.5388, 0.1707, 0.4113], ["O", 0.3153, 0.671, 0.1541], ["O", 0.4016, 0.8435, 0.2366], ["Ba", 0.6793, 0.3113, 0.3961], ["O", 0.557, 0.7847, 0.8554], ["O", 0.2936, 0.006, 0.8649], ["O", 0.5638, 0.6548, 0.2563], ["O", 0.8097, 0.7684, 0.6815], ["Si", 0.3978, 0.2241, 0.6637], ["O", 0.7782, 0.1616, 0.2921], ["O", 0.1502, 0.8838, 0.9818], ["Si", 0.8279, 0.2167, 0.6667], ["O", 0.779, 0.183, 0.554], ["O", 0.8395, 0.5112, 0.552], ["O", 0.927, 0.9864, 0.5516], ["O", 0.7157, 0.9241, 0.7996], ["O", 0.9111, 0.3222, 0.64], ["O", 0.4753, 0.0906, 0.9685]]}, "run_times": ["r²SCAN and HSE06 on the channel's crystal in our DFT code (8 atoms): 120 s on 16 vCPUs (Intel Xeon).", "melt, quench and vibrations of the glass with PET-MAD, 6 runs (104 atoms): 977 to 2,021 s each on 4 vCPUs (AMD EPYC, Intel Xeon).", "r²SCAN relaxation of the glass in our DFT code, 6 runs (104 atoms): 149 to 1,485 s each on 16 vCPUs (AMD EPYC, Intel Xeon).", "levels of the glass in our DFT code, once with HSE06 and twice with dielectric-dependent PBE0, 6 runs (104 atoms): 160 to 282 s each on 16 vCPUs (AMD EPYC).", "melt and quench of the insulator on the channel with PET-MAD, 10 runs (221 atoms): 828 to 1,440 s each on 16 vCPUs (AMD EPYC).", "r²SCAN relaxation of the stack in our DFT code, 10 runs (221 atoms): 149 to 398 s each on 16 vCPUs (AMD EPYC, Intel Xeon)."]}